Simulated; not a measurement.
{"formula": "Ba(BF4)2", "space_group": "C2/m", "property": "elastic stiffness", "method": {"name": "r²SCAN, from the stresses under strains of about 1% with the atoms relaxed, at 0 K", "program": "dft", "known_error": "In our tests of r²SCAN on semiconductors and insulators without moments, the bulk modulus was typically 6% from the measured one (167 crystals), and the shear modulus 4%, mostly too high (57)."}, "notes": ["The constants are the independent ones, in Voigt's notation, with x along a and y in the plane of a and b.", "The first three moduli are a polycrystal's, as Hill's means of Reuss's and Voigt's bounds, and they give the sound speeds and the Debye temperature. The hydrostatic bulk modulus is a single crystal's, in the limit of zero pressure. The minimum conductivity is Cahill's estimate of what vibrations alone would carry in the same solid fully disordered, at high temperature, and isn't the crystal's.", "An elastically stable crystal can still have unstable vibrations.", "The remaining notes are on the crystal's structure and ground state.", "The gap of a halide in r²SCAN is typically 25 to 35% too narrow, by our tests."], "caution": "Some of these results are doubtful; see the notes after them.", "structure": {"cell": {"a": 12.536, "b": 5.024, "c": 4.749, "beta": 112.01}, "sites": [["Ba", "2a", 0, 0, 0], ["B", "4i", 0.348, 0, 0.2876], ["F", "4i", 0.2292, 0, 0.1423], ["F", "4i", 0.4003, 0, 0.0691], ["F", "8j", 0.1153, 0.2711, 0.5342]], "relaxed_in": "r²SCAN", "starting_structure": "a measured one from the Crystallography Open Database"}, "values": {"bulk_modulus_GPa": 42.6, "shear_modulus_GPa": 15.2, "young_modulus_GPa": 40.6, "poisson_ratio": 0.34, "elastically_stable": true, "elastic_constants_GPa": {"C11": 101, "C12": 23.8, "C13": 29.0, "C22": 89.1, "C23": 27.6, "C33": 59.2, "C44": 25.5, "C55": 17.9, "C66": 4.1, "C15": 15.6, "C25": 5.2, "C35": 7.0, "C46": 5.1}, "density_g_per_cm3": 3.72, "hydrostatic_bulk_modulus_GPa": 39.6, "bulk_modulus_bounds_GPa": [39.6, 45.6], "shear_modulus_bounds_GPa": [9.6, 20.8], "universal_anisotropy_index": 6.0, "bulk_over_shear_modulus": 2.81, "young_moduli_along_x_y_z_GPa": [77.1, 75.0, 45.4], "linear_compressibilities_along_x_y_z_per_TPa": [6.88, 6.39, 12.0], "longitudinal_sound_speed_km_per_s": 4.11, "transverse_sound_speed_km_per_s": 2.02, "mean_sound_speed_km_per_s": 2.27, "debye_temperature_K": 290, "minimum_lattice_thermal_conductivity_W_per_m_K": 0.84}, "ground_state": {"method": "r²SCAN", "program": "dft", "energy_above_hull_meV_per_atom": 0, "magnetic_order": "none"}, "notes_on_the_results": {"notes": ["The crystal is so anisotropic that its polycrystal's shear modulus, and what follows from that, is only a rough guide."]}, "run_times": {"this_property": ["r²SCAN relaxation in a fixed cell for the elastic constants, 9 runs (11 atoms, 144 k-points): from 6 s (4 steps) to 39 s (7 steps) on 16 vCPUs, summing to 2.8 min."]}}